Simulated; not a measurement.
{"formula": "FeS2", "space_group": "Pnnm", "property": "Bader charges", "method": {"name": "r²SCAN, with Bader's analysis of the density", "program": "our DFT code", "known_error": "In our tests on over 100 crystals, our DFT code's and VASP's mean charges of an element differed by 0.01 e in the median, and by about 0.3 e at most, in perchlorates, where our DFT code's match a calculation with all the electrons."}, "notes": ["A Bader charge is not an oxidation state: in a salt it's usually smaller, and in an alloy it also counts how the atoms share the space.", "Our own script averages the atoms' charges, and gives any maximum of the density on a bond between two like atoms of a non-metal or metalloid to those atoms.", "The remaining notes are on the crystal's structure and ground state.", "The gap in r²SCAN is typically 20 to 30% too narrow, by our tests."], "values": {"mean_charges_e": {"Fe": 0.8, "S": -0.4}, "mean_basin_volumes_Å3": {"Fe": 9.1, "S": 15.7}}, "structure": {"cell": {"a": 4.431, "b": 5.4, "c": 3.379}, "sites": [["Fe", "2a", 0, 0, 0], ["S", "4g", 0.201, 0.3778, 0]], "relaxed_in": "r²SCAN", "starting_structure": "a measured one from the Crystallography Open Database"}, "ground_state": {"method": "r²SCAN", "program": "our DFT code", "energy_above_hull_meV_per_atom": 0, "magnetic_order": "none"}, "run_times": {"this_property": ["Our DFT code, r²SCAN single point with Bader charges (6 atoms, 480 k-points): 11 s on 4 vCPUs (Intel Xeon)."]}}